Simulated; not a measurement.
{"formula": "HfMo2O8", "space_group": "C2/c", "property": "point defect", "of": {"defect": "interstitial Mo"}, "method": {"name": "r²SCAN supercell at one k-point, searched from several starting structures in PBEsol, corrected for its size, and set against HSE06's band edges", "program": "VASP 6.6.1, with our DFT code for the band edges and the permittivity, and pydefect 0.10.1 for the correction", "known_error": "This sort of defect wasn't checked systematically, but donors' levels deeper than 0.1 eV were 0.4 eV from measured ones on average, and anion vacancies' 0.6 eV; formation energies were 0.5 eV off for Schottky and Frenkel pairs, nearly all in halides, and a like calculation of neutral oxygen vacancies was 0.8 eV off."}, "notes": ["Charges from +6 to −2 were calculated, in a supercell of 88 atoms whose images lie 10.8 Å apart. There, at one mean-value k-point, away from Γ, VASP relaxed 35 defect structures with PBEsol, and then, with r²SCAN, the best at each charge that the defect held. A relaxation stops, often at its first step in the second functional, once it is predicted to gain under 4 meV more in the first or 8 meV in the second, and that gain is counted. One that runs out of steps may have up to 50 meV left. The size correction (after Kumagai and Oba) uses a static permittivity of 10.8 to 15.3 by axis.", "The remaining notes are on the crystal's structure and ground state.", "In a wide-gap oxide of Ti, V, Nb, Ta, Mo or W, the gap in r²SCAN is typically 0 to 15% below the measured edge of absorption, by our tests."], "caution": "Some of these results are doubtful; see the notes after them.", "values": {"host_band_gap_eV": 4.38, "stable_charges": null, "transition_levels": [{"charges": "+6/+5", "above_valence_band_eV": null, "below_conduction_band_eV": null}], "formation_energy_with_fermi_level_at_valence_band_top_eV": {"+6": -11.8, "+5": null}, "formation_energy_with_fermi_level_in_mid_gap_eV": null, "growth_for_these_energies": {"favours_the_defect": "most", "chemical_potentials_from_elements_at_0_K_eV": {"Mo": -3.74}, "in_equilibrium_with": ["solid HfO₂ from the Materials Project", "solid Mo₉O₂₆ from the Materials Project"]}, "opposite_growth": {"chemical_potentials_from_elements_at_0_K_eV": {"Mo": -5.01}, "in_equilibrium_with": ["O₂ gas at 1000 K and 1 bar", "solid HfO₂ from the Materials Project"], "adds_to_formation_energy_eV": 1.27}, "unpaired_electrons": {"+6": 0, "+5": 1}}, "structure": {"cell": {"a": 11.453, "b": 7.882, "c": 7.444, "beta": 122.28}, "sites": [["Hf", "4e", 0, 0.0192, 0.25], ["Mo", "8f", 0.2179, 0.278, 0.7577], ["O", "8f", 0.0931, 0.1127, 0.58], ["O", "8f", 0.1333, 0.4629, 0.6639], ["O", "8f", 0.1451, 0.2034, 0.2873], ["O", "8f", 0.1534, 0.1644, 0.9381]], "relaxed_in": "r²SCAN", "starting_structure": "a calculated one from the Materials Project"}, "ground_state": {"method": "r²SCAN", "program": "our DFT code", "energy_above_hull_meV_per_atom": 0, "magnetic_order": "none"}, "notes_on_the_results": {"notes": ["Aligned by the mean electrostatic potential, HSE06's valence-band top lies 0.68 eV below r²SCAN's, and its conduction-band bottom 0.38 eV above r²SCAN's, whose gap is 3.31 eV with the supercell's settings. These values leave out spin–orbit coupling, which hardly changes the ground state's gap. Unless it is said below, a deep level stays put while those edges move, so its depth changes by that edge's shift.", "The charges' crossing (+6/+3) lies 2.23 eV above the valence-band top.", "At a charge of +3, with one unpaired electron and 74% of the atoms' spin on three Mo, it has 5 O at 1.75 to 2.10 Å, and 3 O atoms have moved 0.6 to 0.8 Å off their sites. At a charge of +2, it has 6 O at 1.83 to 2.12 Å, and 4 O atoms have moved 0.6 to 0.7 Å off their sites. At a charge of +6, it has 4 O at 1.67 to 2.02 Å, and one Mo atom has moved 1.1 Å away from it. At a charge of +1, with one unpaired electron and 44% of the atoms' spin on one Mo, it has 6 O at 1.90 to 2.13 Å, and 4 O atoms have moved 0.6 to 0.7 Å off their sites. At a charge of 0, with two unpaired electrons and 68% of the atoms' spin on four Mo, it has 6 O at 1.91 to 2.19 Å. At a charge of +5 the defect has the localised electron. 67% of its orbital is on one Mo. The Mo's 6 bonds to O, of 1.67 to 2.41 Å, change by between −0.16 and +0.22 Å. The Mo moves 0.19 Å relative to those neighbours. Farther out, one Mo at 3.89 Å moves most, by 0.41 Å.", "From its element at 0 K, whatever else that would form, it costs 3.74 eV less.", "The following capture's numbers are only for information, and aren't settled, since the energy of one of its two charges isn't. At a charge of +3 the defect can capture a hole from the valence-band top, which frees 2.30 eV. The atoms then move, by 4.8 amu^½ Å in mass-weighted distance, and give 0.75 eV to phonons, so the emission peaks at 1.55 eV. Of that relaxation, 0.44 eV is the correction for the cell's size, mostly for the ions' polarisation beyond it. The motion and its forces are only those within the cell. By the forces that set off that motion, the phonons' mean energy is 56 meV, and so the Huang–Rhys factor is 13. That makes the band 0.48 eV wide at half its height in the cold, and 0.54 eV at 300 K. The two states' parabolas cross 0.80 eV up, which is the classical barrier to capture without light. Any error in HSE06's gap passes into these energies. This capture is at the level (+4/+3), 2.30 eV above the valence-band top and 2.08 eV below the conduction-band bottom. That isn't among the levels above, since the state at a charge of +4 misses being stable by 0.17 eV where it comes nearest. In that state, it has 3 O at 1.70 to 1.95 Å, and 2 O atoms have moved 0.7 to 0.8 Å off their sites.", "Where Mo has a partly filled d or f shell, its levels are less sure, since r²SCAN misplaces such a shell. At a charge of +6 the correction for the cell's size is 4.4 eV. It takes the charge as a point, and hasn't been tested here at so high a charge, so what rests on that state is less sure than usual.", "At a charge of +5 the electron settles deeply on Mo, whose empty d levels r²SCAN may put far too low, so that charge's energy and levels aren't settled. The closed shell at a charge of +4 came out unstable beside a stable open one, from whose structure it wasn't started. So a lower form or spin of it may have been missed, and its energy and levels aren't settled. That charge may be the lowest in mid-gap, so the energy there isn't settled. Whether a charge more negative than +5 is stable isn't known, since that turns on an energy that this method can't give.", "These numbers aren't settled, and are only for information. The charges that came out stable are +6, +5, +3, +2, +1, 0, −1 and −2. With the Fermi level at the valence-band top, the formation energy came out at −10.03 eV at a charge of +5, −7.40 eV at +4, −5.10 eV at +3, −2.30 eV at +2, 0.78 eV at +1, 4.28 eV at 0, 8.23 eV at −1 and 12.45 eV at −2. A localised carrier's energy is from an orbital of the distorted cell without it, and moves with its band edge from r²SCAN to HSE06. Counted from the valence-band top, the runs put the level (+6/+5) at 1.78 eV, the level (+5/+3) at 2.46 eV, the level (+3/+2) at 2.80 eV, the level (+2/+1) at 3.08 eV, the level (+1/0) at 3.50 eV, the level (0/−1) at 3.95 eV and the level (−1/−2) at 4.21 eV. In mid-gap the formation energy came out at 0.91 eV.", "O₂ is taken as no richer than at 1000 K and 1 bar, and all else is at 0 K. With the Fermi level less than 1.97 eV above the valence-band top its energy is below zero, so it would form until it had pushed the Fermi level back.", "The size correction reaches 4.4 eV, so the energy at a charge of +6 is less sure. Each charge's spin was chosen in PBEsol, at a k-point that splits degenerate levels, so a higher one may be the true one. Only its likeliest places were calculated, so a lower one may have been missed. Only the nearest neighbours are listed, so longer bonds may be left out. In such a compound of Mo, HSE06's gap may be too wide as well as too narrow, and the levels' depths err with it. The edges' error also passes into the formation energies of charged states, and of those with a shallow or localised carrier.", "Another form of this crystal is 3 meV per atom lower, so this one may be unstable to a distortion that this supercell can't hold."]}, "run_times": {"this_property": ["Our DFT code, r²SCAN single point (22 atoms, 36 k-points): 14 s on 4 vCPUs (AMD EPYC).", "Our DFT code, HSE06 single point with band energies (22 atoms, 3×3×3 k-mesh, bands at 3 k-points): 88 s on 16 vCPUs (AMD EPYC).", "Our DFT code, r²SCAN single point with band energies (22 atoms, 75 k-points, bands at 4 k-points): 17 s on 4 vCPUs (AMD EPYC).", "Our DFT code, r²SCAN DFPT Γ-point phonons, permittivity and Born charges with their ground state (22 atoms, 36 k-points, further k-points of its own for the field's response): 57 s on 16 vCPUs (AMD EPYC).", "pydefect, finite-size charge corrections, 49 runs: 2 to 6 s each on 4 vCPUs, summing to 2.3 min.", "Its runs, timed or not, include those on the perfect crystal, and any on an element, but not those behind its hull of competing phases."]}}